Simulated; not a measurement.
{"material": "amorphous Ti₀.₉Ta₀.₁O₁.₇₆N₀.₂ on 4H-SiC", "family": "amorphous insulators on GaN and silicon carbide", "design": {"channel": "4H-SiC", "host": "Ti", "guest": "Ta", "share": 0.1, "nitrogen": 0.1}, "what": "one cell of amorphous Ti₀.₉Ta₀.₁O₁.₇₆N₀.₂", "formula": "Ta4Ti32N8O62", "method": "Quenched from the melt with the learned potential PET-MAD, which also gave the vibrations, and relaxed with its cell in r²SCAN (our DFT code). The gap with vibrations is from one snapshot, so its difference from the gap at rest is noisy. A gap is at Γ. It passes over one filled level for every 20 anions, and up to as many empty ones that are spread over fewer than ten atoms. The number of empty levels that are passed over is 0 in r²SCAN, 0 in HSE06, and in dielectric-dependent PBE0 0 at rest and 1 in the snapshot. So those four gaps may not all end on the same level. With no empty level passed over in each, and the same filled ones, the gaps would be 2.82, 3.80, 4.17 and 3.91 eV. Our DFT code is version 0.2.0, and VASP is version 6.6.1, in our patched build r10. PET-MAD gives forces in two ways, as the gradient of its energy and by a quicker direct prediction, which needn't agree with it. This cell was quenched with the gradient, and the glasses in the method's own check against measurements with the direct forces. The optical permittivity is from r²SCAN in VASP.", "check_against_measurements": {"summary": "Barriers for holes were compared with 18 photoemission values from three groups, mostly of simple oxides on GaN. A change of insulator within one group's values was 0.63 eV off, against 1.03 eV for predicting no change, but among the metal oxides alone it was hardly better than predicting no change. Barriers for electrons failed the same check (1.6 eV off, no better than no change), and oxynitrides, the interface's own dipole and the other properties are unchecked.", "properties": {"barrier for holes": {"bar": "missed, with an error in a change of 0.63 eV, where 0.5 was allowed and predicting no change gives 1.03", "least_change_taken_as_resolved": "0.65 eV"}}, "failed": {"barrier for electrons": "an error in a change of 1.63 eV, against a bar of 0.50 and 1.60 for predicting no change"}}, "known_limit": "Against 12 measured cases on GaN and SiC, ten of this method's conduction edges were within about 0.8 eV, as often high as low. MgO's was about 3 eV too low, and that of an oxide of Al and Ti 1.5 eV too high. So a change in the barrier for electrons between insulators was no better than predicting none.", "caveats": ["By our own rule, a cell is partly crystallised if its cations' strongest Bragg peak is over half a perfect crystal's. Glassy ones have 0.15 to 0.4 of it, and some lie between.", "The hybrid's gaps of these glasses can miss those of real films by about 2 eV either way. Silica's is 9.9 eV against a measured 8.9 (Afanas'ev and Stesmans, 2000), and MgO's barriers on GaN are 2.3 eV for holes and 0.1 for electrons, against a measured 1.2 and 2.8 (Supardan and colleagues, 2019)."], "quench_ps": 14.7, "partly_crystallised": false, "density_g_cm3": 3.91, "optical_permittivity_zz": 4.914, "gap_ev": {"r2scan": 2.824, "hse06": 3.803, "dielectric_dependent_pbe0": 4.172, "dielectric_dependent_pbe0_with_vibrations": 4.016}, "cations": {"Ta": {"anions_around": 5.75, "median_bond_angstrom": 2.02}, "Ti": {"anions_around": 5.156, "median_bond_angstrom": 1.913}}, "largest_force_left_ev_angstrom": 0.064, "structure_from_learned_potential": {"lattice_angstrom": [[11.282, 0.0, 0.0], [0.0, 11.282, 0.0], [0.0, 0.0, 11.282]], "sites_fractional": [["O", 0.8163, 0.4113, 0.7236], ["Ta", 0.6051, 0.5536, 0.3293], ["Ti", 0.9104, 0.9738, 0.0175], ["Ti", 0.2692, 0.3163, 0.0018], ["Ti", 0.3142, 0.6951, 0.9471], ["Ti", 0.5253, 0.5717, 0.6353], ["O", 0.0166, 0.7506, 0.5717], ["O", 0.9121, 0.2538, 0.8829], ["O", 0.0667, 0.9844, 0.9806], ["O", 0.2502, 0.5848, 0.8476], ["O", 0.4755, 0.6888, 0.9322], ["O", 0.8893, 0.0975, 0.6335], ["O", 0.6752, 0.9486, 0.2873], ["Ti", 0.51, 0.9768, 0.3421], ["O", 0.0291, 0.5595, 0.6978], ["Ti", 0.979, 0.9732, 0.3139], ["Ta", 0.3596, 0.5475, 0.1842], ["Ti", 0.8954, 0.6662, 0.9893], ["Ta", 0.1471, 0.8012, 0.4745], ["Ti", 0.0634, 0.4197, 0.6143], ["O", 0.6555, 0.8766, 0.813], ["O", 0.9516, 0.3255, 0.3736], ["O", 0.6677, 0.1294, 0.0647], ["N", 0.6933, 0.6963, 0.3595], ["N", 0.9691, 0.5715, 0.3737], ["Ti", 0.4367, 0.8868, 0.5767], ["Ti", 0.7362, 0.8454, 0.4101], ["N", 0.0147, 0.9007, 0.7431], ["O", 0.9229, 0.6476, 0.1412], ["Ti", 0.5932, 0.707, 0.0364], ["O", 0.5894, 0.5186, 0.4972], ["O", 0.1427, 0.4361, 0.4788], ["O", 0.7484, 0.2564, 0.5557], ["O", 0.2585, 0.9954, 0.1396], ["O", 0.1378, 0.8549, 0.3022], ["Ti", 0.4547, 0.2561, 0.2511], ["N", 0.2814, 0.8432, 0.5571], ["Ti", 0.2704, 0.8493, 0.2032], ["Ti", 0.2105, 0.1403, 0.1941], ["O", 0.8384, 0.7053, 0.7734], ["O", 0.4194, 0.0392, 0.4692], ["O", 0.5383, 0.747, 0.6334], ["N", 0.8803, 0.0144, 0.1779], ["Ti", 0.7599, 0.499, 0.8446], ["Ti", 0.8341, 0.2489, 0.7213], ["O", 0.3093, 0.2092, 0.3314], ["O", 0.0841, 0.0957, 0.2868], ["O", 0.7058, 0.201, 0.7964], ["O", 0.7858, 0.8487, 0.5821], ["Ti", 0.8462, 0.3549, 0.2413], ["O", 0.6536, 0.5984, 0.7434], ["O", 0.0474, 0.6871, 0.8903], ["O", 0.3354, 0.2704, 0.8628], ["O", 0.4177, 0.5773, 0.353], ["O", 0.3633, 0.5932, 0.5906], ["O", 0.5001, 0.0623, 0.9097], ["O", 0.4934, 0.4114, 0.2272], ["Ti", 0.3014, 0.5299, 0.4634], ["O", 0.0524, 0.9575, 0.486], ["Ti", 0.101, 0.5302, 0.8466], ["Ti", 0.636, 0.9834, 0.9395], ["O", 0.1986, 0.6496, 0.424], ["O", 0.6111, 0.8684, 0.0506], ["O", 0.8884, 0.8168, 0.3384], ["Ti", 0.3904, 0.2103, 0.486], ["N", 0.749, 0.4845, 0.2689], ["O", 0.5409, 0.1147, 0.2493], ["O", 0.4042, 0.2006, 0.6614], ["O", 0.4707, 0.4455, 0.7311], ["O", 0.9767, 0.2864, 0.5958], ["O", 0.2285, 0.4793, 0.2622], ["Ti", 0.0651, 0.4579, 0.3264], ["Ti", 0.1428, 0.9387, 0.8494], ["Ti", 0.9358, 0.9455, 0.6014], ["O", 0.5748, 0.8882, 0.4659], ["O", 0.7704, 0.217, 0.313], ["O", 0.3431, 0.4606, 0.0428], ["O", 0.2583, 0.8315, 0.8925], ["O", 0.7974, 0.0424, 0.9238], ["N", 0.1284, 0.2222, 0.0709], ["O", 0.8604, 0.0359, 0.419], ["O", 0.8468, 0.2728, 0.0953], ["O", 0.915, 0.5088, 0.9183], ["O", 0.696, 0.3839, 0.9352], ["Ti", 0.6908, 0.7687, 0.7067], ["Ti", 0.3902, 0.098, 0.795], ["Ta", 0.8707, 0.2023, 0.4728], ["Ti", 0.9877, 0.7305, 0.7338], ["O", 0.3363, 0.3658, 0.538], ["O", 0.7258, 0.6321, 0.9793], ["O", 0.4414, 0.9735, 0.7066], ["O", 0.3537, 0.231, 0.1162], ["N", 0.2933, 0.6989, 0.119], ["O", 0.9959, 0.4104, 0.174], ["Ti", 0.8576, 0.6463, 0.2913], ["Ti", 0.3475, 0.3542, 0.7068], ["O", 0.1764, 0.3938, 0.7241], ["O", 0.1252, 0.412, 0.958], ["Ti", 0.7537, 0.2302, 0.9543], ["O", 0.5113, 0.2658, 0.4152], ["Ti", 0.7301, 0.0874, 0.2124], ["Ti", 0.0045, 0.3179, 0.0275], ["O", 0.4072, 0.8684, 0.2818], ["O", 0.8703, 0.8252, 0.9957], ["O", 0.5369, 0.6283, 0.1701], ["O", 0.2347, 0.0614, 0.8073]]}, "structure_after_r2scan": {"lattice_angstrom": [[11.081, -0.017, 0.028], [-0.017, 11.334, -0.028], [0.028, -0.028, 11.361]], "sites_fractional": [["O", 0.8114, 0.4055, 0.7252], ["Ta", 0.6049, 0.5557, 0.3308], ["Ti", 0.9112, 0.9724, 0.0176], ["Ti", 0.2747, 0.3158, 0.0017], ["Ti", 0.3135, 0.6987, 0.9446], ["Ti", 0.5271, 0.5723, 0.6343], ["O", 0.0152, 0.7544, 0.575], ["O", 0.9118, 0.2504, 0.8812], ["O", 0.07, 0.9885, 0.9834], ["O", 0.2538, 0.5817, 0.8499], ["O", 0.4772, 0.6904, 0.9286], ["O", 0.8879, 0.0972, 0.6318], ["O", 0.6738, 0.9462, 0.2864], ["Ti", 0.5074, 0.9749, 0.3421], ["O", 0.0284, 0.5591, 0.6981], ["Ti", 0.976, 0.9748, 0.3134], ["Ta", 0.3606, 0.5501, 0.1831], ["Ti", 0.8972, 0.6646, 0.9887], ["Ta", 0.1464, 0.8022, 0.4738], ["Ti", 0.0614, 0.4199, 0.6139], ["O", 0.6536, 0.8764, 0.814], ["O", 0.9459, 0.3289, 0.375], ["O", 0.6635, 0.1312, 0.066], ["N", 0.6933, 0.699, 0.3584], ["N", 0.971, 0.575, 0.3733], ["Ti", 0.4381, 0.8881, 0.5777], ["Ti", 0.7362, 0.8477, 0.4101], ["N", 0.0167, 0.902, 0.7468], ["O", 0.9267, 0.6457, 0.1392], ["Ti", 0.5924, 0.7074, 0.0364], ["O", 0.5928, 0.5195, 0.4968], ["O", 0.1411, 0.4345, 0.4784], ["O", 0.74, 0.2527, 0.5542], ["O", 0.2634, 0.9956, 0.1389], ["O", 0.1393, 0.854, 0.303], ["Ti", 0.4561, 0.257, 0.2522], ["N", 0.2807, 0.8437, 0.5592], ["Ti", 0.2699, 0.8496, 0.2009], ["Ti", 0.2132, 0.1396, 0.1936], ["O", 0.8408, 0.7106, 0.7754], ["O", 0.4164, 0.0391, 0.4681], ["O", 0.5392, 0.7468, 0.6329], ["N", 0.8791, 0.0155, 0.1766], ["Ti", 0.7562, 0.4952, 0.845], ["Ti", 0.8345, 0.2434, 0.7256], ["O", 0.3084, 0.2125, 0.3306], ["O", 0.0864, 0.0945, 0.2875], ["O", 0.7016, 0.1962, 0.7981], ["O", 0.7851, 0.8505, 0.5822], ["Ti", 0.8438, 0.3542, 0.2401], ["O", 0.6565, 0.6001, 0.7426], ["O", 0.0509, 0.684, 0.8912], ["O", 0.3407, 0.2726, 0.8617], ["O", 0.4176, 0.5809, 0.3524], ["O", 0.3623, 0.5886, 0.5922], ["O", 0.4951, 0.0613, 0.9122], ["O", 0.4937, 0.4121, 0.2317], ["Ti", 0.3006, 0.5289, 0.4628], ["O", 0.0512, 0.9577, 0.4873], ["Ti", 0.103, 0.5256, 0.8457], ["Ti", 0.6329, 0.9812, 0.9403], ["O", 0.1981, 0.6494, 0.43], ["O", 0.6105, 0.8677, 0.052], ["O", 0.8904, 0.8181, 0.3366], ["Ti", 0.3907, 0.2101, 0.4851], ["N", 0.7504, 0.4876, 0.267], ["O", 0.5371, 0.111, 0.2502], ["O", 0.4084, 0.2022, 0.6596], ["O", 0.4783, 0.4441, 0.7294], ["O", 0.9734, 0.2866, 0.5948], ["O", 0.2282, 0.4823, 0.2644], ["Ti", 0.0639, 0.4581, 0.3265], ["Ti", 0.1448, 0.9447, 0.85], ["Ti", 0.9374, 0.9444, 0.6053], ["O", 0.5748, 0.8901, 0.4666], ["O", 0.7661, 0.2173, 0.3106], ["O", 0.3469, 0.4593, 0.0455], ["O", 0.2606, 0.8352, 0.8895], ["O", 0.7958, 0.0403, 0.9266], ["N", 0.1311, 0.2223, 0.0717], ["O", 0.8559, 0.0378, 0.4153], ["O", 0.8453, 0.274, 0.0929], ["O", 0.9139, 0.5076, 0.915], ["O", 0.6894, 0.3819, 0.936], ["Ti", 0.6918, 0.7699, 0.7073], ["Ti", 0.3921, 0.1015, 0.7935], ["Ta", 0.8659, 0.2029, 0.4737], ["Ti", 0.9926, 0.7303, 0.7366], ["O", 0.3363, 0.3633, 0.5376], ["O", 0.7255, 0.6314, 0.9784], ["O", 0.4432, 0.9765, 0.7052], ["O", 0.3577, 0.2306, 0.1163], ["N", 0.2922, 0.6987, 0.115], ["O", 0.9972, 0.4075, 0.1751], ["Ti", 0.8596, 0.6479, 0.2889], ["Ti", 0.3517, 0.3545, 0.705], ["O", 0.1758, 0.3933, 0.7236], ["O", 0.1273, 0.4083, 0.9566], ["Ti", 0.7482, 0.2295, 0.9554], ["O", 0.5151, 0.2637, 0.4149], ["Ti", 0.7261, 0.0871, 0.2127], ["Ti", 0.0052, 0.3157, 0.0285], ["O", 0.4058, 0.8624, 0.2836], ["O", 0.8734, 0.823, 0.9961], ["O", 0.5368, 0.6273, 0.1689], ["O", 0.2323, 0.0687, 0.8024]]}, "run_times": ["r²SCAN and HSE06 on the channel's crystal in our DFT code (8 atoms): 8 s on 16 vCPUs (Intel Xeon).", "melt and quench of the insulator on the channel with PET-MAD, 10 runs (277 atoms): 1,419 to 4,903 s each on 16 vCPUs (AMD EPYC).", "r²SCAN relaxation of the stack in our DFT code, 10 runs (373 atoms): 224 to 1,053 s each on 16 vCPUs (AMD EPYC, Intel Xeon).", "melt, quench and vibrations of the glass with PET-MAD, on its energy's gradient, 6 runs (106 atoms): 3,143 to 3,924 s each on 4 vCPUs (AMD EPYC).", "r²SCAN relaxation of the glass in our DFT code, 6 runs (106 atoms): 143 to 708 s each on 16 vCPUs (AMD EPYC, Intel Xeon).", "levels of the glass in our DFT code, once with HSE06 and twice with dielectric-dependent PBE0, 6 runs (106 atoms): 337 to 594 s each on 16 vCPUs (AMD EPYC)."]}